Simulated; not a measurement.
{"formula": "YCrO4", "space_group": "I4_1/amd", "property": "relaxed structure and ground state", "method": {"name": "revPBE+D3", "program": "dft", "in_general": "The crystal is relaxed with density functional theory in a plane-wave PAW code, using revPBE+D3, with spin. That is revPBE, a GGA functional, with the D3(BJ) correction for dispersion forces. DFT starts from a learned potential's guess (PET-MAD or PET-OMat) where that lies near the starting structure, and from the starting structure too where the guess goes far. A few collinear magnetic orders are tried wherever a moment survives, and the relaxation keeps the starting symmetry unless such an order lowers it. All this is at 0 K, for perfectly ordered crystals, without zero-point energy, spin–orbit coupling or a Hubbard U.", "caveats": ["The ground state's runs didn't search the filling of the open d or f shell, so a state of lower energy, perhaps with a gap, may have been missed."]}, "caution": "Some of these results are doubtful; see the notes after them.", "structure": {"origin_choice": 2, "cell": {"a": 7.131, "c": 6.38}, "sites": [["Y", "4a", 0, 0.75, 0.125], ["Cr", "4b", 0, 0.25, 0.375], ["O", "16h", 0, 0.0662, 0.2031]], "relaxed_in": "revPBE+D3", "starting_structure": "a measured one from the Crystallography Open Database", "before_relaxation": {"space_group": "I4_1/amd", "origin_choice": 2, "cell": {"a": 7.112, "c": 6.251}, "sites": [["Y", "4a", 0, 0.75, 0.125], ["Cr", "4b", 0, 0.25, 0.375], ["O", "16h", 0, 0.068, 0.207]]}}, "values": {"volume_Å3_per_atom": 13.52, "density_g_per_cm3": 4.2, "formation_energy_eV_per_atom": -2.613, "band_gap_eV": 0.0, "magnetic_order": "ferromagnetic", "net_spin_moment_μB_per_formula_unit": 1.0, "largest_atomic_spin_moment_μB": 0.76}, "measured": ["Measured at an unlisted temperature: a = 7.112 Å and c = 6.251 Å (Comptes Rendus Hebdomadaires des Seances de l'Academie des Sciences 259, 411, 1964; COD 1008143). The relaxed volume is 2.6% larger. In the measured cell, the relaxed fractional coordinates put every atom within 0.03 Å of its measured place."], "notes_on_the_results": {"notes": ["Relaxed YCrO₄: space group I4_1/amd, 12 atoms in the primitive cell, 13.52 Å³ per atom, 4.20 g/cm³", "Neighbours: Y has 8 O (4 at 2.31 and 4 at 2.47 Å) [distorted YO₈ triangular dodecahedron]. Cr has 4 O at 1.71 Å [CrO₄ tetrahedron, angles 100 to 114°]. O has 1 Cr at 1.71 Å and 2 Y at 2.31 and 2.47 Å. The shortest Y–Cr distance is 3.19 Å, Y–Y 3.91 Å and Cr–Cr 3.91 Å.", "Formation energy: −2.613 eV per atom, from hcp Y (space group P6_3/mmc), antiferromagnetic bcc Cr (space group Im-3m) and O₂ molecules.", "D3's coefficients for Cr aren't steady in this crystal. As its lengths go from 85% to 102%, their change moves D3's energy by 104 meV per atom, by the program s-dftd3. In our tests of HSE06+D3, crystals in which it moved by over 8 meV per atom typically came out 2% larger in volume than in r²SCAN+rVV10, and others 3% smaller. So this cell and its energy may be false.", "Magnetism: ferromagnetic, with a net moment of 1.00 μB per formula unit (μ₀M = 0.144 T). The moments within atomic spheres, whose radii are about 0.4 of each atom's shortest bond and so grow with it, are Cr 0.76 μB.", "This is the lowest state found from 18 collinear starts. On the structure relaxed from parallel spins, rougher runs with fewer k-points give the states these energies in meV per Cr, by the share of Cr–Cr pairs that are opposed: parallel, 0; 1/4 at 3.91 Å and 5/12 at 5.97 Å, +12.8; 1/4 at 3.91 Å and 7/12 at 5.97 Å, +16.9; 3/8 at 3.91 Å and 79% at 5.97 Å, +17.4; all at 3.91 Å and 1/3 at 5.97 Å, +35. An order that turns over less often, as with two layers up and two down, or unevenly, as with one spin in four, lies closer to parallel spins, at +12.8 meV per Cr in the rougher runs, but isn't counted as the best other state. The list leaves out further states, from +18.3 up.", "The Cr ions lie on a symmetry axis with their d level partly filled. Uniform strains that split it led to no clearly lower state, but no run started from a Jahn–Teller distortion that alternates from ion to ion. So revPBE+D3 could have missed a gap that needs such a distortion, or an order of the orbitals or charges.", "Band gap (revPBE+D3): none, so it is a metal. The density of states at the Fermi level, averaged over about 0.1 eV, is 0.72 per eV per atom. Its spin polarisation is 100%, in favour of the majority spin. It is a half-metal: the minority spin has a gap of 2.67 eV, with the Fermi level 2.41 eV above the gap's lower edge."], "on_the_method": {"caveats": ["D3's coefficients for Cr aren't steady in this crystal. As its lengths go from 85% to 102%, their change moves D3's energy by 104 meV per atom, by the program s-dftd3. In our tests of HSE06+D3, crystals in which it moved by over 8 meV per atom typically came out 2% larger in volume than in r²SCAN+rVV10, and others 3% smaller. So this cell and its energy may be false.", "D3's coefficients change steeply with this crystal's size, which may have given it a false cell, energy, modulus or magnetic order."]}}, "run_times": {"this_calculation": ["revPBE+D3 single point, 20 runs: from 4 s (12 atoms, 4×4×4 k-mesh, spin-polarised) to 16 s (24 atoms, 48 k-points, spin-polarised, light settings) on 4 vCPUs (AMD EPYC), summing to 2.6 min.", "revPBE+D3 single point, 7 runs (spin-polarised, light settings): from 6 s (24 atoms, 64 k-points) to 51 s (48 atoms, 32 k-points) on 16 vCPUs, summing to 2.3 min.", "revPBE+D3 relaxation, 2 runs (12 atoms, 256 k-points, spin-polarised): 13 s (7 steps) and 31 s (8 steps) on 16 vCPUs (AMD EPYC).", "revPBE+D3 single point with band energies (12 atoms, 576 k-points, bands at 146 k-points, spin-polarised): 11 s on 16 vCPUs (AMD EPYC).", "revPBE+D3 single point with band energies (12 atoms, 576 k-points, bands at 8 k-points, spin-polarised): 12 s on 4 vCPUs (AMD EPYC).", "s-dftd3, D3 dispersion energies at several volumes (12 atoms): 2 s on 4 vCPUs (AMD EPYC).", "Together these used 62 vCPU-minutes."]}}